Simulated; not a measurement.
{"formula": "Sc3MgC", "space_group": "Pm-3m", "property": "orbital make-up of the electronic states", "method": {"name": "r²SCAN, with Löwdin's projections of the states", "program": "our DFT code", "known_error": "In our tests on 61 crystals, our DFT code and VASP agreed within 0.05 eV on a centre and 1 point on a share nine times in ten, but another choice of orbitals often changes a share by 10 to 60% of itself, and typically moves a centre by 0.1 eV, or by 0.3 for an early metal's d and 0.7 for a metal's p."}, "notes": ["Our DFT code projects the states on free atoms' orbitals, made orthogonal by Löwdin's method, and our own script averages over energy, so counts and shares are approximate.", "A shell's centre is the mean energy of the middle 80% of its filled states, over all its element's atoms, and its marks are the means around their 10% and 90% points. Its count includes its share of the bonds, so a formally empty shell has one too.", "Energies are from the Fermi level, and states are counted down to −17 eV. A shell may have gaps between its marks, so its centre is a mean and needn't be a level. Weight in a distant band can pull a mark far out, and the centre too.", "Densities of states are of both spins, and are converged to about 5%, except beside narrow peaks and in dips. Those at the Fermi level are averaged over about 0.1 eV, so beside a steep edge they take in its tail.", "The rest of the states lies in shells that aren't named, such as most elements' outer s, or in no orbital, as between the atoms. Most metals' empty p shells aren't projected on, so their neighbours' counts and shares take in part of that weight.", "The d shell of Sc is wide enough to take in part of the neighbours' states, so its weight in the filled states and at the Fermi level can be too high."], "caution": "The crystal's structure or ground state is in some doubt; see the notes after the results.", "values": {"filled_shells": {"Sc 3d": {"electrons_per_atom": 1.8, "centre_eV": -1.34, "lower_mark_eV": -4.6, "upper_mark_eV": -0.2}, "C 2p": {"electrons_per_atom": 3.6, "centre_eV": -2.31, "lower_mark_eV": -3.7, "upper_mark_eV": -1.2}}, "states_at_the_fermi_level_per_eV_per_atom": 0.47, "mean_states_per_eV_per_atom_in_ranges_from_the_fermi_level": {"−1.5 to 0 eV": 0.71, "−0.3 to 0 eV": 1.04, "0 to 0.3 eV": 0.4, "0 to 1.5 eV": 0.59}, "shares_at_the_fermi_level_percent": {"Sc 3d": 74, "C 2p": 1, "the rest": 24}, "states_at_the_fermi_level_per_eV_per_atom_of_its_element": {"Sc 3d": 0.58, "C 2p": 0.032}}, "structure": {"cell": {"a": 4.608}, "sites": [["Sc", "3c", 0, 0.5, 0.5], ["Mg", "1a", 0, 0, 0], ["C", "1b", 0.5, 0.5, 0.5]], "relaxed_in": "r²SCAN", "starting_structure": "a calculated one, made by putting other elements into a structure from the Materials Project or the Crystallography Open Database and relaxing it with the learned potential PET-OMat"}, "ground_state": {"method": "r²SCAN", "program": "our DFT code", "energy_above_hull_meV_per_atom": 0, "magnetic_order": "ferromagnetic"}, "notes_on_the_results": {"notes": ["Within 1.5 eV of the Fermi level the density of states, per eV and atom and averaged over about 0.1 eV, is highest (1.25) at −0.25 eV. It stays above half of that from −0.78 to −0.03 eV. Within 1.5 eV of the Fermi level it is lowest (0.38) at +0.10 eV.", "The remaining notes are on the crystal's structure and ground state.", "DFT often gives a metal weak moments that the real one lacks, so this one's may not be real."]}, "run_times": {"this_property": ["Our DFT code, r²SCAN single point with density of states (5 atoms, 8×8×8 k-mesh, 14×14×14 k-mesh for the density of states, spin-polarised): 23 s on 4 vCPUs (AMD EPYC)."]}}